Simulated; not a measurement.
{"formula": "KLiPaSe3", "space_group": "P2_1/m", "property": "Bader charges", "method": {"name": "r²SCAN+rVV10, with Bader's analysis of the density", "program": "our DFT code", "known_error": "In our tests on over 100 crystals, our DFT code's and VASP's mean charges of an element differed by 0.01 e in the median, and by about 0.3 e at most, in perchlorates, where our DFT code's match a calculation with all the electrons."}, "notes": ["Sites are numbered by element in the order of the structure's list, and are given only where an element's atoms differ by 0.05 e or more.", "A Bader charge is not an oxidation state: in a salt it's usually smaller, and in an alloy it also counts how the atoms share the space.", "Our own script averages the atoms' charges, and gives any maximum of the density on a bond between two like atoms of a non-metal or metalloid to those atoms.", "The values leave out spin–orbit coupling.", "The remaining notes are on the crystal's structure and ground state.", "Few compounds of Pa have been made, so a missing competing phase is likelier than usual.", "A partly filled 5f shell has several states in r²SCAN, and a calculation can end in one that is up to 0.1 eV per atom above the lowest, with another gap and another ranking of the magnetic orders.", "r²SCAN puts the filled 5f levels of protactinium too high and the empty ones too low, so the real gap may be much wider than r²SCAN's.", "With spin–orbit coupling a gap in r²SCAN+rVV10 is usually too narrow, so it needn't be nearer the real one than the gap without.", "r²SCAN+rVV10 can choose the wrong magnetic order, or give one to a crystal that really has none."], "caution": "The crystal's structure or ground state is in some doubt; see the notes after the results.", "structure": {"cell": {"a": 8.949, "b": 4.264, "c": 9.323, "beta": 104.51}, "sites": [["K", "2e", 0.2002, 0.25, 0.2506], ["Li", "2e", 0.0796, 0.25, 0.5911], ["Pa", "2e", 0.6798, 0.25, 0.1598], ["Se", "2e", 0.1185, 0.25, 0.8715], ["Se", "2e", 0.543, 0.25, 0.8385], ["Se", "2e", 0.7923, 0.25, 0.4655]], "relaxed_in": "r²SCAN+rVV10", "starting_structure": "a calculated one from the Alexandria database"}, "values": {"mean_charges_e": {"K": 0.83, "Li": 0.87, "Pa": 2.1, "Se": -1.27}, "charges_of_unlike_sites_e": {"Se1": -1.23, "Se2": -1.17, "Se3": -1.39}, "mean_basin_volumes_Å3": {"K": 22.1, "Li": 3.6, "Pa": 21.6, "Se": 40.1}}, "ground_state": {"method": "r²SCAN+rVV10", "program": "our DFT code", "energy_above_hull_meV_per_atom": 17, "magnetic_order": "antiferromagnetic"}, "notes_on_the_results": {"notes": ["The basins leave out 3% of the cell, where the density is under 0.001 electrons per bohr³.", "The remaining notes are on the crystal's structure and ground state.", "The ground state's moments on protactinium are the spins alone, without the orbital moments that spin–orbit coupling brings. The real moments on protactinium, and their order, may be quite different, or they may vanish.", "The ground state's band edges weren't searched for again with spin–orbit coupling, so its gap with that may be too wide."]}, "run_times": {"this_property": ["Our DFT code, r²SCAN+rVV10 single point with Bader charges (24 atoms, 72 k-points, spin-polarised): 3.5 min on 16 vCPUs (Intel Xeon)."]}}